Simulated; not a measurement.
{"formula": "ScAg8Zn2", "space_group": "C2/m", "property": "relaxed structure and formation energy", "method": {"name": "r²SCAN", "program": "dft", "known_error": "On alloys and other crystals with few anions or none in our tests, it missed measured formation enthalpies by 0.05 eV per atom and volumes by 1.5% on average. Its competing phases and elements may have used any of our builds. Put on one zero, their energies agreed within 0.13 meV per atom in nine of ten, but about one magnetic run in fifty ended in another state."}, "notes": ["A learned potential took the relaxation's first steps, and DFT finished it. No distortion of lower symmetry was looked for, except any that an order of spins or orbitals brings, so the crystal may be unstable against one.", "The hull is built from a list of measured and predicted phases of these elements, in the same method. Most of those were relaxed by a learned potential and then loosely by DFT, which in a few left the potential's cell as it was.", "In our tests the cohesive energies of 22 transition metals missed by 0.4 eV per atom on average, and a compound carries its elements' errors in proportion.", "The states at the Fermi level are averaged over about 0.1 eV.", "A label such as Ag1 counts that element's sites, in the structure's order.", "The formation energy is relative to hcp Sc (ferromagnetic in r²SCAN, unlike the real metal; the moments lower that metal by about 40 meV per Sc atom), fcc Ag and hcp Zn.", "Our list of phases has no other structure of this formula, so none was compared."], "values": {"formation_energy_eV_per_atom": -0.079, "energy_above_hull_meV_per_atom": 40, "cohesive_energy_eV_per_atom": 2.8, "band_gap_eV": 0.0, "states_at_fermi_level_per_eV_per_atom": 0.29, "unenhanced_sommerfeld_coefficient_mJ_per_K2_per_mol_of_atoms": 0.68, "density_g_per_cm3": 9.26, "volume_Å3_per_atom": 16.93, "magnetic_order": "none", "dimensions_of_bonding": 3, "is_polar": false, "nearest_neighbours_Å": {"Ag–Zn": 2.74, "Sc–Ag": 2.86}, "neighbours": {"Sc": "12 Ag (2 at 2.86, 4 at 2.93 and 6 at 2.96 Å) [cuboctahedron]", "Ag1": "3 Zn (2 at 2.76 and 1 at 2.85 Å), 8 Ag at 2.85 to 3.03 Å and 1 Sc at 2.96 Å [cuboctahedron]", "Ag2": "3 Zn (1 at 2.75 and 2 at 2.94 Å), 8 Ag at 2.79 to 2.99 Å and 1 Sc at 2.86 Å [cuboctahedron]", "Ag3": "3 Zn (2 at 2.74 and 1 at 2.76 Å), 7 Ag at 2.88 to 3.02 Å and 2 Sc at 2.93 Å [cuboctahedron]", "Ag4": "1 Zn at 2.81 Å, 9 Ag at 2.85 to 3.02 Å and 2 Sc at 2.96 Å [cuboctahedron]", "Zn": "10 Ag at 2.74 to 2.94 Å and 2 Zn at 3.05 Å [cuboctahedron]"}, "shortest_distances_of_other_pairs_Å": {"Sc–Zn": 3.88}, "lowest_mixture_of_other_formulas": [{"formula": "Ag", "share_of_atoms": 0.606}, {"formula": "Sc2Ag4Zn3", "space_group": "Fmmm", "share_of_atoms": 0.273, "formation_energy_eV_per_atom": -0.276, "structure_is_by_analogy": true}, {"formula": "ScZn3", "space_group": "Pnma", "share_of_atoms": 0.121, "formation_energy_eV_per_atom": -0.359, "structure_is_by_analogy": true}], "energy_above_that_mixture_meV_per_atom": 40}, "structure": {"cell": {"a": 14.409, "b": 4.125, "c": 6.626, "beta": 108.95}, "sites": [["Sc", "2a", 0, 0, 0], ["Ag", "4i", 0.0993, 0, 0.4669], ["Ag", "4i", 0.1832, 0, 0.9196], ["Ag", "4i", 0.3562, 0, 0.7927], ["Ag", "4i", 0.4531, 0, 0.2715], ["Zn", "4i", 0.2738, 0, 0.3542]], "relaxed_in": "r²SCAN", "before_relaxation": {"source": "a calculated one from the Alexandria database", "space_group": "C2/m", "cell": {"a": 14.454, "b": 4.245, "c": 6.638, "beta": 109.03}, "sites": [["Sc", "2a", 0, 0, 0], ["Ag", "4i", 0.099, 0, 0.4661], ["Ag", "4i", 0.1836, 0, 0.9213], ["Ag", "4i", 0.3575, 0, 0.7946], ["Ag", "4i", 0.4524, 0, 0.2704], ["Zn", "4i", 0.2731, 0, 0.3551]]}}, "notes_on_the_results": {"notes": ["No lower state came from starting with parallel or opposed spins."]}, "run_times": {"relaxation_and_ground_state": ["The learned potential PET-MAD, first guess at the structure, which DFT may not use (11 atoms): 10 s on 4 vCPUs (Intel Xeon).", "r²SCAN single point, 5 runs (11 atoms): from 14 s (192 k-points, light settings) to 21 s (60 k-points, spin-polarised) on 4 vCPUs (Intel Xeon), summing to 85 s.", "r²SCAN single point, 8 runs: from 9 s (11 atoms, 200 k-points, spin-polarised, light settings) to 57 s (22 atoms, 120 k-points, spin-polarised, light settings) on 16 vCPUs (Intel Xeon), summing to 3.4 min.", "r²SCAN relaxation, 2 runs (11 atoms, 6 steps): 15 s (225 k-points) and 35 s (512 k-points) on 16 vCPUs (Intel Xeon).", "r²SCAN single point with band energies (11 atoms, 240 k-points, bands at 366 k-points): 15 s on 16 vCPUs (Intel Xeon).", "Together these used 77 vCPU-minutes."]}}